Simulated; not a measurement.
{"formula": "MgFeSnF6", "space_group": "C2", "property": "effective masses", "method": {"name": "r²SCAN+U without spin–orbit coupling or phonons, as the bare bands' conductivity masses, averaged over each edge's carriers at 300 K", "program": "The DFT code and BoltzTraP2 26.3.1"}, "notes": ["A carrier's mass is the harmonic mean over directions.", "The distance to the next band is the least at one k-point, among the states within 0.1 eV of the edge.", "A density-of-states mass is that of one band with both spins which would hold as many carriers.", "Spin–orbit coupling on its heavy atoms can change the masses markedly.", "The moments are held in their order, which a real crystal may have lost at 300 K. Another order, even of nearly the same energy, can halve or double a heavy mass.", "Values are capped at 50 mₑ. A heavier mass is only rough, and the interpolation's noise can make it far too light.", "These masses can depend strongly on the U, and with the same U two codes differed by a quarter in one of our tests. Real carriers in such a crystal may hop as small polarons, which are left out.", "Coordinates of k are in the reciprocal axes of the conventional cell.", "The remaining notes are on the crystal's structure and ground state.", "In our tests on five chlorides and bromides, the gap in r²SCAN with a U was up to 1.5 eV too narrow. We have tested no fluoride, whose gap may be several eV too narrow.", "r²SCAN+U can choose the wrong magnetic order, or give one to a crystal that really has none."], "caution": "Some of these results are doubtful; see the notes after them.", "structure": {"cell": {"a": 5.291, "b": 9.518, "c": 5.058, "beta": 90.66}, "sites": [["Mg", "2a", 0, 0, 0], ["Fe", "2a", 0, 0.6723, 0], ["Sn", "2b", 0, 0.3463, 0.5], ["F", "4c", 0.1392, 0.8454, 0.7853], ["F", "4c", 0.1816, 0.1454, 0.798], ["F", "4c", 0.1842, 0.5092, 0.7716]], "relaxed_in": "r²SCAN+U (U = 2.5 eV on Fe)", "starting_structure": "a calculated one from the Alexandria database"}, "values": {"electron_mass_mₑ": 0.7, "electron_masses_by_direction_mₑ": {"at 23° from [101]": 0.63, "at 20° from [10−1]": 0.73, "along b": 0.74}, "electron_density_of_states_mass_mₑ": 0.44, "effective_density_of_conduction_states_at_300_K_per_cm3": 7.3e+18, "conduction_bottom_at": "zone-boundary point k = (0, 0, 0.5)", "distance_to_the_next_conduction_band_of_its_spin_eV": 0.36, "distance_to_the_conduction_bottom_of_the_other_spin_eV": 0.1, "hole_mass_mₑ": 29, "hole_masses_by_direction_mₑ": {"at 8° from [10−1]": 16, "along b": 34, "at 5° from [101]": "over 50"}, "hole_density_of_states_mass_mₑ": 9.0, "effective_density_of_valence_states_at_300_K_per_cm3": 6.7e+20, "valence_top_at": "zone-boundary point k = (0, 1, 0)", "distance_to_the_next_valence_band_of_its_spin_eV": 1.15, "distance_to_the_valence_top_of_the_other_spin_eV": 0.9}, "ground_state": {"method": "r²SCAN+U", "program": "dft", "energy_above_hull_meV_per_atom": 68, "magnetic_order": "ferromagnetic", "kind_of_order_is_decided_in_this_method": false}, "notes_on_the_results": {"notes": ["Holes, whose edge lies at the zone-boundary point k = (0, 1, 0): 16.3 mₑ at 8° from [10−1], 33.9 along b and 71 at 5° from [101], with a harmonic mean of 28.6. Their density-of-states mass, that of one band with both spins which would hold as many carriers as all their valleys do, is 8.95 mₑ. At the edge's own wavevector, the next band of its spin lies 1.52 eV lower. Among the states within 0.1 eV of the edge, that vertical distance falls to about 1.15 eV. The other spin's edge lies about 0.90 eV lower.", "The remaining notes are on the crystal's structure and ground state.", "The magnetic order is undecided, since the lowest states are too close to rank with confidence.", "The gap depends on the order: in r²SCAN+U and on the same k-points, another state, with opposed spins and no net moment, has a gap that is 0.09 eV wider."], "on_the_method": {"known_error": "We have no test on magnets or on bands as narrow as its holes', whose masses depend strongly on the functional and the U, and whose real carriers often hop as small polarons."}}, "run_times": {"this_property": ["r²SCAN+U single point with band energies, 5 runs (9 atoms, 320 k-points, spin-polarised): from 23 s (bands at 129 k-points) to 34 s (bands at 320 k-points) on 16 vCPUs (AMD EPYC), summing to 2.3 min.", "BoltzTraP2, band interpolation and Boltzmann transport (9 atoms, 4 bands, 468 irreducible k-points): 8 s on 4 vCPUs (AMD EPYC).", "Together these used 38 vCPU-minutes."]}}